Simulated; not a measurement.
{"formula": "Bi3MoO7", "space_group": "C2", "property": "band gap", "method": {"name": "HSE06, without phonons or spin–orbit coupling", "program": "dft", "known_error": "In our one test on a magnet of a 4d or 5d metal HSE06's gap was about 2 eV wider than the measured one, and in 44 magnetic insulators of 3d metals it missed by 0.7 eV on average."}, "notes": ["Those differ slightly, which adds to the error of any difference between the runs, and can by itself fail a check.", "Whether the gap is direct is judged in the zone of the magnetic cell, which is twice as large as the crystal's primitive cell and folds its bands.", "Spin–orbit coupling, which is left out, may narrow this gap.", "In our tests on 266 insulators with bismuth, it took 0.45 eV off the gap in the median, and up to 1.7.", "An atomic sphere holds only a third to three quarters of a 4d or 5d ion's spin.", "The remaining notes are on the crystal's structure and ground state.", "The gap in r²SCAN+U may be too narrow, but a U on Mo or W can also open a gap in a crystal that is really a metal.", "r²SCAN+U can choose the wrong magnetic order, or give one to a crystal that really has none.", "A U can give moments to a compound with one d electron that really has none, as it does the metal SrVO₃, and VO₂, whose ions really pair.", "With a U, an order of the d orbitals can distort a crystal far more than it really does."], "caution": "Some of these results are doubtful; see the notes after them.", "structure": {"cell": {"a": 7.772, "b": 11.032, "c": 7.622, "beta": 90.99}, "sites": [["Bi", "4c", 0.0493, 0, 0.2486], ["Bi", "4c", 0.2315, 0.2634, 0.0232], ["Bi", "4c", 0.2387, 0.7425, 0.4916], ["Mo", "4c", 0.0058, 0.492, 0.2511], ["O", "2a", 0, 0.1528, 0], ["O", "2a", 0, 0.4195, 0], ["O", "2a", 0, 0.8916, 0], ["O", "2b", 0, 0.1604, 0.5], ["O", "2b", 0, 0.5274, 0.5], ["O", "2b", 0, 0.8765, 0.5], ["O", "4c", 0.1532, 0.6078, 0.1944], ["O", "4c", 0.1654, 0.354, 0.2905], ["O", "4c", 0.2035, 0.6088, 0.7796], ["O", "4c", 0.2082, 0.377, 0.7212]], "relaxed_in": "r²SCAN+U (U = 2.7 eV on Mo)", "starting_structure": "a calculated one from the Alexandria database"}, "values": {"band_gap_eV": 1.97, "gap_type": "indirect", "least_direct_gap_eV": 2.04, "band_gap_with_spin_orbit_eV": null, "sizes_of_the_largest_moments_within_atomic_spheres_μB": {"Mo": 0.45}}, "ground_state": {"method": "r²SCAN+U", "program": "dft", "energy_above_hull_meV_per_atom": 31, "band_gap_eV": 1.58, "band_gap_with_spin_orbit_eV": 1.51, "magnetic_order": "antiferromagnetic"}, "notes_on_the_results": {"notes": ["HSE06 can hold up moments and open a false gap in a compound of a 4d or 5d metal that is really a metal, as many ruthenates and molybdates are.", "HSE06 with spin–orbit coupling isn't set up here for magnets. The change that the coupling makes in r²SCAN+U would leave a gap of 1.89 eV, but what it does to this partly filled shell there needn't hold in HSE06.", "The remaining notes are on the crystal's structure and ground state.", "The crystal's relaxation began in space group C222_1 with 22 atoms in the primitive cell, and didn't keep that symmetry.", "Started from a learned potential's guess instead, DFT relaxes the crystal into another form, with space group P1 and 14.87 Å³ per atom, which is 3 meV per atom lower."]}, "run_times": {"this_property": ["HSE06 single point with band energies (44 atoms, 12 k-points, bands at 2 k-points, spin-polarised): 1.9 min on 32 vCPUs (AMD EPYC).", "PBEsol+U single point, 2 runs (44 atoms, 9 k-points, spin-polarised): 29 to 36 s each on 4 vCPUs (AMD EPYC).", "PBEsol+U search for the lowest filling of the orbitals (44 atoms, 9 k-points, spin-polarised, light settings): 90 s on 16 vCPUs (AMD EPYC).", "HSE06 single point with band energies (44 atoms, 12 k-points, bands at 2 k-points, spin-polarised): 7.8 min on 32 vCPUs (AMD EPYC).", "Together these used 5.7 vCPU-hours."]}}